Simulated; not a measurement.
{"material": "Pd₂Si on CdSe(0001)", "family": "semiconductors under one contact", "design": {"semiconductor": "CdSe", "face": "(0001)", "contact": "Pd2Si"}, "name": "Pd₂Si on CdSe(0001)", "semiconductor": "CdSe", "semiconductor_face": "(0001)", "contact": "Pd2Si", "contact_structure": "Fe₂P type", "contact_space_group": "P-62m", "spin": "none, so any magnetic order is left out", "terminating_element": null, "segregated_element": null, "method": "Periodic cells of alternating semiconductor and contact, each with two interfaces and its own orientation of the contact, which takes the strain. The learned potential PET-MAD chose each cell's endings and arrangement. Our DFT code then relaxed all but the semiconductor's middle in r²SCAN (PAW, 480 eV). A barrier joins r²SCAN's Fermi level to the bulk's HSE06 band edges through the electrostatic potential in that middle, with spin–orbit coupling in the valence edge. It is the named face's, and the interface energy is the mean of that face's and the opposite one's. The interface energy is against the bulk semiconductor and the strained contact, whose strain energy is the learned potential's, at the chemical potentials given, which are in the middle of any range that is left free, and against the pure element for any added atoms. That with no reservoir has each cell at the potentials that favour it least, of those that the two crystals allow. A relaxation has settled once its forces are under 0.12 eV/Å and the next step promises under 0.03 eV, or once they are under 0.35 eV/Å and two steps have gained under 0.03 eV.", "check_against_measurements": {"summary": "The calculated electron barriers were compared with 84 published values, for cleanly laid metals and a few silicides on 16 semiconductors, and their difference between two semiconductors under one contact was 0.42 eV off (root mean square), or 0.38 eV without two partly finished cases. Diamond, SiC, GaN and ZnO were then set aside, as their barriers had been 0.6 to 1.2 eV off in separate checks of changing the contact, and on the other eleven it was 0.30 eV off, against 0.58 eV for predicting none, with barriers that were 0.16 eV too low on average, and nearly 0.4 eV on ZnS, ZnTe and CdTe. The difference between two contacts on one III–V crystal was worse than predicting none, and so was that between two nitrides or other such compounds on Si or Ge. On Ge, counting a later comparison, six of the seven contacts that were calculated under 0.35 eV measure 0.49 to 0.60. The ordered alloys, InAs, GaSb, AlSb, AlP, BP, BAs, BeTe, CdSe, the polar faces of CdS, compound contacts on any of these but Si and Ge, hole barriers, interface energies and the effect of changing the face are unchecked.", "properties": {"electron barrier": {"bar": "missed, with an error in a change of 0.42 eV, against a bar of 0.40 and 1.50 for predicting no change, once two partly finished cases are counted", "least_change_taken_as_resolved": "0.45 eV"}}, "failed": {"a barrier's change between two contacts on one III–V crystal": "an error in a change of 0.22 eV, against a bar of 0.40 and 0.17 for predicting no change", "a barrier's change between two nitrides or other such compounds on Si or Ge": "an error in a change of 0.36 eV, against a bar of 0.40 and 0.26 for predicting no change"}}, "notes": ["with one cell, the barrier is that of the arrangement found, and another search could give a different one", "on this polar face the barrier is rough, as the potential's slope in the semiconductor's middle is followed in a straight line to the face", "every interface is clean and at 0 K; the search lets the outer 3 to 4 Å of each crystal mix, which for a reactive metal can take up most or all of the contact, as that may be only 11 Å thick", "the search is short and can miss the lowest arrangement, and the barriers have no image lowering or band bending", "the k-mesh is shifted to leave out the zone's centre, so states at a band's very edge aren't sampled; a negative barrier means that the Fermi level lies in the band, and its size is rough", "VASP supplied the band edges' small steps from the k-mesh to the true extrema, and the spin–orbit shift", "the search could add or remove outer atoms, so the element that meets the contact needn't be the one that usually ends this face"], "caution": "Some of these results are doubtful; see the notes after them.", "electron_barrier_eV": 0.13, "hole_barrier_eV": 1.29, "hse06_band_gap_eV": 1.41, "interface_energy_J_per_m2": 1.15, "interface_energy_with_no_reservoir_J_per_m2": 1.22, "values_are": "means over the cells", "cells_without_a_result": 0, "barrier_standard_error_eV": 0.14, "barrier_standard_error_is": "from the 0.14 eV by which such a contact's cells usually scatter", "chemical_potentials_against_the_elements_eV": {"Cd": -0.76, "Se": -0.76, "Pd": -0.52, "Si": -1.04}, "cells": [{"contact_face": "(0001)", "contact_strains_percent": [2.6, 2.6], "area_angstrom2": 114.5, "formula": "Cd56Pd82Se56Si42", "electron_barrier_eV": 0.13, "hole_barrier_eV": 1.29, "interface_energy_J_per_m2": 1.15, "rough_electron_barrier_at_the_opposite_face_eV": 0.13, "k_mesh": [4, 4, 1], "largest_force_eV_per_angstrom": 0.07, "relaxation_settled": true, "thickest_mixed_layer_angstrom": 0.0, "contact_atoms": 124, "contact_atoms_over_3.6_angstrom_from_the_semiconductors": 95, "structure_from_the_learned_potential": {"lattice_angstrom": [[-2.173, 11.292, 0.0], [-8.692, -7.528, 0.0], [-2.784, -2.157, 43.83]], "species": ["Pd", "Pd", "Pd", "Pd", "Pd", "Pd", "Pd", "Pd", "Pd", "Si", "Si", "Si", "Si", "Si", "Si", "Si", "Si", "Si", "Pd", "Pd", "Pd", "Pd", "Pd", "Pd", "Pd", "Pd", "Pd", "Se", "Se", "Se", "Se", "Se", "Se", "Se", "Cd", "Cd", "Cd", "Cd", "Cd", "Cd", "Cd", "Se", "Se", "Se", "Se", "Se", "Se", "Se", "Cd", "Cd", "Cd", "Cd", "Cd", "Cd", "Cd", "Se", "Se", "Se", "Se", "Se", "Se", "Se", "Cd", "Cd", "Cd", "Cd", "Cd", "Cd", "Cd", "Se", "Se", "Se", "Se", "Se", "Se", "Se", "Cd", "Cd", "Cd", "Cd", "Cd", "Cd", "Cd", "Se", "Se", "Se", "Se", "Se", "Se", "Se", "Cd", "Cd", "Cd", "Cd", "Cd", "Cd", "Cd", "Se", "Se", "Se", "Se", "Se", "Se", "Se", "Cd", "Cd", "Cd", "Cd", "Cd", "Cd", "Cd", "Se", "Se", "Se", "Se", "Se", "Se", "Se", "Cd", "Cd", "Cd", "Cd", "Cd", "Cd", "Cd", "Se", "Se", "Se", "Se", "Se", "Se", "Se", "Cd", "Cd", "Cd", "Cd", "Cd", "Cd", "Cd", "Pd", "Pd", "Pd", "Pd", "Pd", "Pd", "Pd", "Pd", "Pd", "Pd", "Si", "Si", "Si", "Si", "Si", "Si", "Si", "Si", "Si", "Pd", "Pd", "Pd", "Pd", "Pd", "Pd", "Pd", "Pd", "Pd", "Pd", "Pd", "Pd", "Pd", "Pd", "Pd", "Pd", "Pd", "Pd", "Si", "Si", "Si", "Si", "Si", "Si", "Si", "Si", "Si", "Pd", "Pd", "Pd", "Pd", "Pd", "Pd", "Pd", "Pd", "Pd", "Pd", "Pd", "Pd", "Pd", "Pd", "Pd", "Pd", "Pd", "Pd", "Si", "Si", "Si", "Si", "Si", "Si", "Si", "Si", "Si", "Pd", "Pd", "Pd", "Pd", "Pd", "Pd", "Pd", "Pd", "Pd", "Pd", "Pd", "Pd", "Pd", "Pd", "Pd", "Pd", "Pd", "Pd", "Si", "Si", "Si", "Si", "Si", "Si"], "cartesian_positions_angstrom": [[-8.825, -6.218, -16.913], [-3.228, 3.012, -16.909], [-3.159, -0.522, -16.911], [-9.877, 1.788, -16.879], [-9.639, -1.902, -16.873], [-6.57, 0.159, -16.875], [-4.658, 6.377, -16.65], [-5.357, -3.438, -16.655], [-7.368, 4.632, -16.647], [-3.681, 8.806, -16.7], [-7.945, -3.812, -16.7], [-5.758, 2.567, -16.695], [-8.697, 0.014, -15.658], [-2.172, 1.267, -15.581], [-9.406, 3.782, -15.55], [-2.902, 5.04, -15.542], [-5.079, -1.25, -15.55], [-6.518, 6.29, -15.052], [-7.652, 2.17, -15.206], [-2.391, 7.371, -15.207], [-7.351, -1.968, -15.209], [-0.869, -0.709, -15.133], [-1.112, 3.382, -15.133], [-4.534, 1.124, -15.131], [-3.225, -2.708, -15.013], [-6.9, -5.179, -15.005], [-5.088, 4.164, -15.009], [-2.23, -1.334, -12.947], [-8.589, -5.018, -12.942], [-4.394, 2.618, -12.945], [-2.166, 6.4, -12.809], [-6.628, -1.301, -12.806], [-8.593, 2.447, -12.804], [-6.522, 6.279, -12.662], [-4.397, 0.03, -12.135], [-2.129, 3.807, -12.126], [-2.161, 11.245, -12.124], [-4.279, 7.552, -11.815], [-6.542, 3.701, -11.807], [-6.568, -3.704, -11.809], [-8.693, 0.004, -11.791], [-4.337, 0.019, -9.428], [-2.168, 3.759, -9.422], [-2.188, 11.301, -9.421], [-4.344, 7.55, -9.202], [-6.533, -3.761, -9.197], [-6.508, 3.761, -9.195], [-8.692, 0.007, -9.173], [-8.739, -5.04, -8.417], [-2.175, 6.218, -8.403], [-6.46, -1.216, -8.404], [-8.747, 2.55, -8.404], [-2.177, -1.192, -8.418], [-4.296, 2.489, -8.418], [-6.518, 6.28, -8.387], [-8.692, -5.018, -5.757], [-2.173, 6.273, -5.757], [-6.519, -1.255, -5.757], [-8.692, 2.509, -5.757], [-2.173, -1.255, -5.757], [-4.346, 2.509, -5.757], [-6.519, 6.273, -5.757], [-6.519, -3.764, -4.877], [-8.692, 0.0, -4.877], [-4.346, 0.0, -4.877], [-6.519, 3.764, -4.877], [0.0, 0.0, -4.877], [-2.173, 3.764, -4.877], [-4.346, 7.528, -4.877], [-6.519, -3.764, -2.212], [-8.692, 0.0, -2.212], [-4.346, 0.0, -2.212], [-6.519, 3.764, -2.212], [0.0, 0.0, -2.212], [-2.173, 3.764, -2.212], [-4.346, 7.528, -2.212], [-8.692, -5.018, -1.332], [-2.173, 6.273, -1.332], [-6.519, -1.255, -1.332], [-8.692, 2.509, -1.332], [-2.173, -1.255, -1.332], [-4.346, 2.509, -1.332], [-6.519, 6.273, -1.332], [-8.692, -5.018, 1.332], [-2.173, 6.273, 1.332], [-6.519, -1.255, 1.332], [-8.692, 2.509, 1.332], [-2.173, -1.255, 1.332], [-4.346, 2.509, 1.332], [-6.519, 6.273, 1.332], [-6.519, -3.764, 2.212], [-8.692, 0.0, 2.212], [-4.346, 0.0, 2.212], [-6.519, 3.764, 2.212], [0.0, 0.0, 2.212], [-2.173, 3.764, 2.212], [-4.346, 7.528, 2.212], [-6.519, -3.764, 4.877], [-8.692, 0.0, 4.877], [-4.346, 0.0, 4.877], [-6.519, 3.764, 4.877], [0.0, 0.0, 4.877], [-2.173, 3.764, 4.877], [-4.346, 7.528, 4.877], [-8.692, -5.018, 5.757], [-2.173, 6.273, 5.757], [-6.519, -1.255, 5.757], [-8.692, 2.509, 5.757], [-2.173, -1.255, 5.757], [-4.346, 2.509, 5.757], [-6.519, 6.273, 5.757], [-8.721, -5.05, 8.428], [-2.203, 6.251, 8.425], [-6.531, -1.286, 8.426], [-8.704, 2.522, 8.429], [-2.181, -1.235, 8.434], [-4.322, 2.526, 8.431], [-6.505, 6.272, 8.396], [-6.527, -3.821, 9.238], [-4.374, 0.012, 9.25], [-8.718, -0.006, 9.228], [-6.509, 3.768, 9.268], [-4.358, 7.545, 9.296], [-0.008, -0.009, 9.364], [-2.155, 3.764, 9.373], [-6.478, 3.86, 11.915], [-6.497, -4.004, 11.915], [-4.362, 7.591, 11.95], [-8.691, -0.047, 11.889], [-4.381, 0.053, 11.958], [-2.194, 11.19, 12.062], [-1.958, 3.768, 12.069], [-6.586, -1.533, 12.627], [-8.599, 2.469, 12.807], [-4.224, 2.793, 12.86], [-2.208, 6.328, 12.895], [-2.301, -1.228, 13.054], [-6.432, 6.338, 13.062], [-8.53, -5.221, 13.203], [-6.027, 0.909, 13.857], [-0.828, 0.248, 15.184], [-1.463, 3.377, 15.236], [-3.628, -2.866, 15.174], [-6.068, -5.005, 15.267], [-7.458, -1.063, 15.306], [-3.747, 1.301, 15.299], [-5.203, 5.215, 15.321], [-1.704, 7.571, 15.365], [-7.981, 2.091, 15.435], [-5.014, -0.854, 15.384], [-5.666, 2.819, 15.537], [-9.253, 4.098, 15.563], [-2.804, 5.446, 15.586], [-7.878, -3.387, 15.593], [-3.498, 9.166, 15.561], [-6.408, 6.681, 16.806], [-1.999, 1.617, 16.842], [-8.591, 0.326, 16.933], [-8.227, -5.456, 16.949], [-5.873, -2.68, 16.901], [-2.92, -0.817, 16.92], [-3.706, 3.589, 16.964], [-10.291, 2.343, 16.987], [-3.936, 7.185, 16.95], [-9.448, -2.087, 16.999], [-6.008, 0.78, 16.974], [-7.226, 4.236, 16.993], [-5.963, -4.947, 18.603], [-1.666, 7.559, 18.628], [-3.774, 1.29, 18.594], [-3.674, -2.959, 18.626], [-7.972, 2.031, 18.611], [-1.47, 3.275, 18.64], [-0.931, 0.282, 18.641], [-5.228, 5.326, 18.615], [-7.401, -1.012, 18.631], [-3.539, 9.168, 18.697], [-5.661, 2.879, 18.649], [-7.846, -3.411, 18.69], [-9.292, 4.14, 18.686], [-2.787, 5.378, 18.698], [-4.947, -0.88, 18.684], [-2.091, 1.615, 20.318], [-6.401, 6.656, 20.304], [-8.568, 0.352, 20.291], [-2.966, -0.82, 20.348], [-7.241, 4.19, 20.267], [-9.424, -2.076, 20.295], [-10.278, 2.33, 20.277], [-3.775, 3.561, 20.294], [-5.914, -2.671, 20.352], [-8.186, -5.42, 20.294], [-3.88, 7.155, 20.312], [-6.0, 0.83, 20.323], [-5.966, -5.014, 21.966], [-1.651, 7.569, 21.959], [-3.798, 1.326, 22.051], [-3.633, -2.999, 22.048], [-8.008, 2.051, 21.942], [-1.462, 3.319, 21.954], [-0.883, 0.286, 21.957], [-5.234, 5.273, 21.962], [-7.453, -0.98, 22.028], [-3.511, 9.153, 21.963], [-5.686, 2.876, 21.955], [-7.848, -3.4, 21.952], [-9.298, 4.127, 21.941], [-2.782, 5.389, 21.927], [-4.962, -0.884, 22.04], [-1.989, 1.667, 23.668], [-6.399, 6.558, 23.67], [-8.642, 0.405, 23.664], [-2.852, -0.83, 23.631], [-7.255, 4.168, 23.652], [-9.543, -2.057, 23.72], [-10.276, 2.34, 23.647], [-3.669, 3.673, 23.724], [-5.974, -2.741, 23.63], [-8.194, -5.41, 23.65], [-3.825, 7.017, 23.721], [-6.064, 0.909, 23.632], [-5.984, -5.007, 25.362], [-1.642, 7.67, 25.442], [-3.766, 1.264, 25.266], [-3.694, -2.994, 25.265], [-8.007, 2.059, 25.369], [-1.381, 3.257, 25.451], [-0.874, 0.276, 25.361], [-5.328, 5.233, 25.447], [-7.418, -0.932, 25.271], [-3.537, 9.15, 25.196], [-5.667, 2.851, 25.205], [-7.841, -3.376, 25.209], [-9.3, 4.129, 25.253], [-2.782, 5.388, 25.359], [-4.96, -0.886, 25.115]]}, "structure_relaxed_in_r2scan": {"lattice_angstrom": [[-2.173, 11.292, 0.0], [-8.692, -7.528, 0.0], [-2.777, -2.146, 43.895]], "species": ["Pd", "Pd", "Pd", "Pd", "Pd", "Pd", "Pd", "Pd", "Pd", "Si", "Si", "Si", "Si", "Si", "Si", "Si", "Si", "Si", "Pd", "Pd", "Pd", "Pd", "Pd", "Pd", "Pd", "Pd", "Pd", "Se", "Se", "Se", "Se", "Se", "Se", "Se", "Cd", "Cd", "Cd", "Cd", "Cd", "Cd", "Cd", "Se", "Se", "Se", "Se", "Se", "Se", "Se", "Cd", "Cd", "Cd", "Cd", "Cd", "Cd", "Cd", "Se", "Se", "Se", "Se", "Se", "Se", "Se", "Cd", "Cd", "Cd", "Cd", "Cd", "Cd", "Cd", "Se", "Se", "Se", "Se", "Se", "Se", "Se", "Cd", "Cd", "Cd", "Cd", "Cd", "Cd", "Cd", "Se", "Se", "Se", "Se", "Se", "Se", "Se", "Cd", "Cd", "Cd", "Cd", "Cd", "Cd", "Cd", "Se", "Se", "Se", "Se", "Se", "Se", "Se", "Cd", "Cd", "Cd", "Cd", "Cd", "Cd", "Cd", "Se", "Se", "Se", "Se", "Se", "Se", "Se", "Cd", "Cd", "Cd", "Cd", "Cd", "Cd", "Cd", "Se", "Se", "Se", "Se", "Se", "Se", "Se", "Cd", "Cd", "Cd", "Cd", "Cd", "Cd", "Cd", "Pd", "Pd", "Pd", "Pd", "Pd", "Pd", "Pd", "Pd", "Pd", "Pd", "Si", "Si", "Si", "Si", "Si", "Si", "Si", "Si", "Si", "Pd", "Pd", "Pd", "Pd", "Pd", "Pd", "Pd", "Pd", "Pd", "Pd", "Pd", "Pd", "Pd", "Pd", "Pd", "Pd", "Pd", "Pd", "Si", "Si", "Si", "Si", "Si", "Si", "Si", "Si", "Si", "Pd", "Pd", "Pd", "Pd", "Pd", "Pd", "Pd", "Pd", "Pd", "Pd", "Pd", "Pd", "Pd", "Pd", "Pd", "Pd", "Pd", "Pd", "Si", "Si", "Si", "Si", "Si", "Si", "Si", "Si", "Si", "Pd", "Pd", "Pd", "Pd", "Pd", "Pd", "Pd", "Pd", "Pd", "Pd", "Pd", "Pd", "Pd", "Pd", "Pd", "Pd", "Pd", "Pd", "Si", "Si", "Si", "Si", "Si", "Si"], "cartesian_positions_angstrom": [[-8.833, -6.214, -16.97], [-3.24, 3.001, -16.957], [-3.146, -0.54, -16.956], [-9.882, 1.741, -16.922], [-9.605, -1.89, -16.916], [-6.606, 0.167, -16.929], [-4.649, 6.38, -16.716], [-5.379, -3.45, -16.707], [-7.368, 4.607, -16.705], [-3.668, 8.756, -16.725], [-7.934, -3.788, -16.726], [-5.807, 2.56, -16.723], [-8.698, 0.009, -15.656], [-2.172, 1.255, -15.633], [-9.415, 3.774, -15.656], [-2.908, 5.032, -15.655], [-5.078, -1.259, -15.669], [-6.525, 6.276, -15.079], [-7.698, 2.16, -15.21], [-2.371, 7.325, -15.207], [-7.332, -1.937, -15.208], [-0.86, -0.708, -15.2], [-1.133, 3.378, -15.189], [-4.532, 1.1, -15.201], [-3.262, -2.737, -15.082], [-6.882, -5.209, -15.08], [-5.089, 4.186, -15.078], [-2.202, -1.326, -12.921], [-8.601, -5.015, -12.924], [-4.397, 2.594, -12.93], [-2.157, 6.417, -12.751], [-6.647, -1.314, -12.755], [-8.575, 2.421, -12.746], [-6.514, 6.272, -12.644], [-4.407, 0.003, -12.158], [-2.141, 3.824, -12.142], [-2.132, 11.236, -12.132], [-4.287, 7.562, -11.79], [-6.525, 3.698, -11.783], [-6.57, -3.73, -11.79], [-8.689, -0.004, -11.721], [-4.334, 0.01, -9.428], [-2.175, 3.752, -9.418], [-2.185, 11.305, -9.411], [-4.346, 7.551, -9.17], [-6.535, -3.769, -9.171], [-6.502, 3.756, -9.165], [-8.692, 0.001, -9.112], [-8.749, -5.042, -8.425], [-2.184, 6.202, -8.412], [-6.448, -1.221, -8.412], [-8.752, 2.556, -8.411], [-2.173, -1.186, -8.427], [-4.291, 2.474, -8.426], [-6.519, 6.277, -8.394], [-8.692, -5.018, -5.757], [-2.173, 6.273, -5.757], [-6.519, -1.255, -5.757], [-8.692, 2.509, -5.757], [-2.173, -1.255, -5.757], [-4.346, 2.509, -5.757], [-6.519, 6.273, -5.757], [-6.519, -3.764, -4.877], [-8.692, 0.0, -4.877], [-4.346, 0.0, -4.877], [-6.519, 3.764, -4.877], [0.0, 0.0, -4.877], [-2.173, 3.764, -4.877], [-4.346, 7.528, -4.877], [-6.519, -3.764, -2.212], [-8.692, 0.0, -2.212], [-4.346, 0.0, -2.212], [-6.519, 3.764, -2.212], [0.0, 0.0, -2.212], [-2.173, 3.764, -2.212], [-4.346, 7.528, -2.212], [-8.692, -5.018, -1.332], [-2.173, 6.273, -1.332], [-6.519, -1.255, -1.332], [-8.692, 2.509, -1.332], [-2.173, -1.255, -1.332], [-4.346, 2.509, -1.332], [-6.519, 6.273, -1.332], [-8.692, -5.018, 1.332], [-2.173, 6.273, 1.332], [-6.519, -1.255, 1.332], [-8.692, 2.509, 1.332], [-2.173, -1.255, 1.332], [-4.346, 2.509, 1.332], [-6.519, 6.273, 1.332], [-6.519, -3.764, 2.212], [-8.692, 0.0, 2.212], [-4.346, 0.0, 2.212], [-6.519, 3.764, 2.212], [0.0, 0.0, 2.212], [-2.173, 3.764, 2.212], [-4.346, 7.528, 2.212], [-6.519, -3.764, 4.877], [-8.692, 0.0, 4.877], [-4.346, 0.0, 4.877], [-6.519, 3.764, 4.877], [0.0, 0.0, 4.877], [-2.173, 3.764, 4.877], [-4.346, 7.528, 4.877], [-8.692, -5.018, 5.757], [-2.173, 6.273, 5.757], [-6.519, -1.255, 5.757], [-8.692, 2.509, 5.757], [-2.173, -1.255, 5.757], [-4.346, 2.509, 5.757], [-6.519, 6.273, 5.757], [-8.723, -5.045, 8.411], [-2.212, 6.251, 8.417], [-6.539, -1.269, 8.421], [-8.716, 2.532, 8.419], [-2.202, -1.227, 8.425], [-4.33, 2.537, 8.421], [-6.511, 6.288, 8.382], [-6.536, -3.808, 9.225], [-4.386, 0.034, 9.273], [-8.735, 0.006, 9.228], [-6.52, 3.784, 9.26], [-4.365, 7.555, 9.297], [-0.031, -0.002, 9.356], [-2.154, 3.76, 9.363], [-6.495, 3.914, 11.887], [-6.51, -3.973, 11.887], [-4.332, 7.563, 11.936], [-8.735, -0.013, 11.883], [-4.378, 0.042, 11.971], [-2.206, 11.196, 12.034], [-1.972, 3.746, 12.052], [-6.662, -1.524, 12.667], [-8.601, 2.51, 12.829], [-4.268, 2.824, 12.876], [-2.192, 6.278, 12.926], [-2.282, -1.265, 13.064], [-6.444, 6.391, 13.088], [-8.518, -5.218, 13.188], [-5.984, 0.867, 13.854], [-0.815, 0.238, 15.189], [-1.424, 3.38, 15.247], [-3.621, -2.852, 15.174], [-6.073, -5.022, 15.249], [-7.444, -1.071, 15.321], [-3.719, 1.306, 15.279], [-5.193, 5.192, 15.286], [-1.711, 7.574, 15.349], [-7.95, 2.064, 15.42], [-5.016, -0.865, 15.392], [-5.656, 2.791, 15.567], [-9.228, 4.062, 15.565], [-2.787, 5.452, 15.616], [-7.859, -3.382, 15.663], [-3.496, 9.178, 15.618], [-6.403, 6.667, 16.79], [-2.003, 1.617, 16.844], [-8.601, 0.321, 16.923], [-8.2, -5.477, 16.931], [-5.862, -2.688, 16.914], [-2.937, -0.821, 16.927], [-3.713, 3.595, 16.947], [-10.266, 2.345, 16.976], [-3.942, 7.18, 16.955], [-9.451, -2.078, 17.01], [-5.984, 0.751, 16.964], [-7.224, 4.228, 16.997], [-5.962, -4.954, 18.592], [-1.66, 7.571, 18.619], [-3.765, 1.298, 18.589], [-3.678, -2.971, 18.619], [-7.968, 2.003, 18.587], [-1.459, 3.253, 18.603], [-0.928, 0.282, 18.61], [-5.232, 5.322, 18.602], [-7.408, -0.998, 18.632], [-3.542, 9.164, 18.713], [-5.656, 2.88, 18.66], [-7.837, -3.411, 18.713], [-9.289, 4.129, 18.698], [-2.79, 5.379, 18.698], [-4.954, -0.881, 18.712], [-2.076, 1.619, 20.313], [-6.398, 6.644, 20.3], [-8.58, 0.357, 20.296], [-2.958, -0.822, 20.329], [-7.247, 4.176, 20.257], [-9.44, -2.084, 20.282], [-10.267, 2.339, 20.27], [-3.748, 3.576, 20.285], [-5.915, -2.68, 20.345], [-8.191, -5.432, 20.288], [-3.881, 7.151, 20.306], [-6.004, 0.846, 20.313], [-5.964, -5.017, 21.968], [-1.653, 7.57, 21.976], [-3.792, 1.32, 22.032], [-3.64, -2.996, 22.032], [-8.005, 2.047, 21.956], [-1.451, 3.314, 21.967], [-0.892, 0.275, 21.966], [-5.241, 5.265, 21.972], [-7.447, -0.974, 22.013], [-3.513, 9.147, 21.983], [-5.677, 2.876, 21.982], [-7.844, -3.394, 21.969], [-9.302, 4.125, 21.966], [-2.78, 5.39, 21.961], [-4.962, -0.879, 22.035], [-1.992, 1.661, 23.673], [-6.407, 6.566, 23.674], [-8.634, 0.4, 23.673], [-2.864, -0.84, 23.647], [-7.267, 4.169, 23.658], [-9.536, -2.051, 23.725], [-10.263, 2.35, 23.652], [-3.644, 3.677, 23.718], [-5.971, -2.735, 23.638], [-8.19, -5.415, 23.647], [-3.843, 7.012, 23.716], [-6.055, 0.916, 23.64], [-5.983, -5.002, 25.369], [-1.647, 7.668, 25.412], [-3.756, 1.278, 25.279], [-3.695, -3.013, 25.284], [-8.006, 2.048, 25.376], [-1.377, 3.252, 25.424], [-0.88, 0.277, 25.368], [-5.321, 5.23, 25.416], [-7.421, -0.924, 25.289], [-3.538, 9.148, 25.205], [-5.667, 2.852, 25.216], [-7.837, -3.371, 25.226], [-9.304, 4.129, 25.285], [-2.779, 5.392, 25.357], [-4.96, -0.884, 25.137]]}}], "notes_on_the_results": {"notes": ["at electron barriers under 0.16 eV the Fermi level is inside r²SCAN's own conduction band, whose electrons may hold the barrier up", "the search could add or remove atoms at the chemical potentials given, as if from a reservoir, and the interface energy includes what that gained; had the two crystals been their only source, with pure elements left over, the same cells would give 1.22 J/m², or less if those elements reacted in turn", "the calculated gap is 0.2 to 0.4 eV narrower than the measured one"]}, "run_times": ["structure search with the learned potential PET-MAD (236 atoms): 1,045 s on 16 vCPUs (AMD EPYC).", "r²SCAN relaxation in our DFT code (236 atoms): 482 s on 60 vCPUs (Intel Xeon).", "r²SCAN single point in our DFT code (236 atoms): 3,362 s on 60 vCPUs (AMD EPYC)."]}